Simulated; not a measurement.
{"formula": "La3Ga5ZrO14", "space_group": "P321", "property": "electronic permittivity and Born charges", "method": {"name": "HSE06 perturbation theory, with the ions held, on the structure from r²SCAN", "program": "dft", "known_error": "In our tests of HSE06 on 19 crystals without moments, the electronic permittivity was typically 2% from the measured one, and at worst 35% too low."}, "notes": ["The indices and the reflectance, at normal incidence, hold well below the gap and above the vibrations, and the polarisability is by Clausius and Mossotti's relation. A single permittivity is a mean over directions, and the single index and the reflectance follow from the mean electronic permittivity. The principal indices are listed lowest first, and the birefringence is their spread.", "Tensors have x along a and y in the plane of a and b, and a Born tensor is that of the atom at its site's listed position, with a row for each direction of the field. An element's sites are numbered in the structure's order.", "The structure's stability wasn't tested in HSE06.", "The remaining notes are on the crystal's structure and ground state.", "The gap in r²SCAN is typically 20 to 30% too narrow, by our tests."], "structure": {"cell": {"a": 8.301, "c": 5.168}, "sites": [["La", "3e", 0.4267, 0, 0], ["Ga", "2d", "1/3", "2/3", 0.469], ["Ga", "3f", 0.7529, 0, 0.5], ["Zr", "1a", 0, 0, 0], ["O", "2d", "1/3", "2/3", 0.818], ["O", "6g", 0.083, 0.2295, 0.7551], ["O", "6g", 0.1467, 0.6875, 0.3032]], "relaxed_in": "r²SCAN", "starting_structure": "a calculated one from the Materials Project"}, "values": {"electronic_permittivity": 3.65, "refractive_index": 1.91, "principal_refractive_indices": [1.903, 1.903, 1.929], "birefringence": 0.026, "reflectance_below_the_gap": 0.098, "electronic_polarisability_Å3_per_formula_unit": 34.6, "electronic_permittivity_tensor": [[3.62, 0, 0], [0, 3.62, 0], [0, 0, 3.72]], "born_charges_e": [{"site": "La", "mean": 4.09, "tensor": [[4.51, 0, 0], [0, 4.06, -0.12], [0, -0.08, 3.71]]}, {"site": "Ga1", "mean": 2.67, "tensor": [[2.55, -0.1, 0], [0.1, 2.55, 0], [0, 0, 2.93]]}, {"site": "Ga2", "mean": 3.07, "tensor": [[3.13, 0, 0], [0, 2.71, 0.19], [0, -0.11, 3.36]]}, {"site": "Zr", "mean": 4.83, "tensor": [[4.6, 0, 0], [0, 4.6, 0], [0, 0, 5.28]]}, {"site": "O1", "mean": -2.19, "tensor": [[-2.13, 0.08, 0], [-0.08, -2.13, 0], [0, 0, -2.3]]}, {"site": "O2", "mean": -2.36, "tensor": [[-2.04, 0.27, 0.54], [0.27, -2.54, 0.42], [0.48, 0.37, -2.51]]}, {"site": "O3", "mean": -2.18, "tensor": [[-2.4, 0.17, 0.06], [0.09, -2.03, -0.37], [0.04, -0.36, -2.11]]}]}, "ground_state": {"method": "r²SCAN", "program": "dft", "energy_above_hull_meV_per_atom": 4, "magnetic_order": "none"}, "run_times": {"this_property": ["HSE06 single point (23 atoms, 9 k-points): 19 s on 16 vCPUs (AMD EPYC).", "HSE06 DFPT permittivity and Born charges with their ground state (23 atoms, 9 k-points, further k-points of its own for the field's response): 64 s on 16 vCPUs (AMD EPYC).", "Together these used 22 vCPU-minutes."]}}